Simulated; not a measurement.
{"formula": "RbGeTaS5", "space_group": "P-1", "property": "band gap", "method": {"name": "HSE06, without phonons or spin–orbit coupling, but for the values that name the coupling", "program": "dft", "known_error": "In our tests on 150 semiconductors to which it gave 1 to 4 eV, HSE06 missed the measured gap by 0.3 eV on average, and was up to about 1 eV too narrow in ionic ones."}, "notes": ["The change that spin–orbit coupling makes to the gap is from HSE06 made self-consistent with it."], "structure": {"cell": {"a": 6.993, "b": 6.99, "c": 8.945, "alpha": 70.93, "beta": 78.67, "gamma": 74.96}, "sites": [["Rb", "2i", 0.0827, 0.3735, 0.3144], ["Ge", "2i", 0.4798, 0.7071, 0.3781], ["Ta", "2i", 0.2597, 0.9714, 0.9949], ["S", "2i", 0.0646, 0.7636, 0.9692], ["S", "2i", 0.1925, 0.8791, 0.2946], ["S", "2i", 0.2743, 0.1292, 0.7009], ["S", "2i", 0.4302, 0.2506, 0.0004], ["S", "2i", 0.4343, 0.6156, 0.647]], "relaxed_in": "r²SCAN+rVV10", "starting_structure": "a calculated one from the Materials Project"}, "values": {"band_gap_eV": 1.65, "gap_type": "direct", "valence_top_at": "Γ", "conduction_bottom_at": "Γ", "least_direct_gap_eV": 1.65, "band_gap_with_spin_orbit_eV": 1.63, "least_direct_gap_with_spin_orbit_eV": 1.63}, "measured": ["Measured: band gap 1.92 eV (triclinic)."], "ground_state": {"method": "r²SCAN+rVV10", "program": "dft", "energy_above_hull_meV_per_atom": 0, "band_gap_eV": 1.19, "band_gap_with_spin_orbit_eV": 1.17, "magnetic_order": "none"}, "run_times": {"this_property": ["HSE06 single point with band energies (16 atoms, 48 k-points, bands at 4 k-points): 36 s on 32 vCPUs (AMD EPYC).", "HSE06 single point (16 atoms, 12 k-points): 13 s on 16 vCPUs (AMD EPYC).", "HSE06+SOC single point (16 atoms, 12 k-points): 64 s on 16 vCPUs (AMD EPYC).", "Together these used 40 vCPU-minutes."]}}